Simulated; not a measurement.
{"formula": "Zr6AuC4", "space_group": "Cmcm", "property": "Mössbauer parameters", "of": {"nucleus": "197Au"}, "method": {"name": "r²SCAN", "program": "dft", "known_error": "Those of linear gold(I) were 11 to 38% too small, and those of square-planar gold(III) up to 1.9 mm/s off, most of all where the measured one is near zero."}, "notes": ["Spin–orbit coupling is left out, which can move the gradients at and beside Au. In our tests it moved some heavy elements' by next to nothing, and Bi's in Bi₂Se₃ by over half.", "Where the asymmetry is near 1, the signs and Vzz's axis say little.", "The line was fitted to shifts from −1.47 to +2.45 mm/s, so one outside that range may be further off."], "structure": {"cell": {"a": 3.385, "b": 11.262, "c": 17.792}, "sites": [["Zr", "4a", 0, 0, 0], ["Zr", "4c", 0, 0.1477, 0.25], ["Zr", "8f", 0, 0.2755, 0.5772], ["Zr", "8f", 0, 0.4619, 0.149], ["Au", "4c", 0, 0.8374, 0.25], ["C", "8f", 0, 0.0894, 0.1217], ["C", "8f", 0, 0.3609, 0.0395]], "relaxed_in": "r²SCAN", "starting_structure": "a calculated one from the Alexandria database"}, "values": {"sites": {"Au": {"isomer_shift_mm_per_s": null, "quadrupole_splitting_mm_per_s": 3.27, "Vzz_1e21_V_per_m2": 27.3, "asymmetry": 0.91, "Vzz_axis": "along a"}}}, "ground_state": {"method": "r²SCAN", "program": "dft", "energy_above_hull_meV_per_atom": 0, "magnetic_order": "none"}, "notes_on_the_results": {"notes": ["The parameters are for atoms at rest. Velocities are for the γ ray of 77.3 keV. The splitting has the sign of eQVzz, for the ground level's tabulated quadrupole moment Q of +547 mb (Stone, IAEA, INDC(NDS)-0833, 2021).", "At Au the isomer shift comes out as +7.61 mm/s.", "By Löwdin's projections in the DFT code, Au's d orbitals hold 9.46 electrons, and dxy + dx²−y² − (dxz + dyz)/2 − dz² is −0.02, with z along the axis of Vzz. These counts move charge from anions to cations, so they compare only between sites with like neighbours, and to about 0.03 electron. A positive imbalance makes Vzz more positive, but uneven p orbitals, which aren't counted, often outweigh it.", "The isomer shift is against a source in Pt, from the density at the nucleus by a straight line that is fitted to the measured shifts of 12 sites. It misses those by nearly a fifth of their range, so the shift isn't given as a value."]}, "run_times": {"this_property": ["r²SCAN single point with electric field gradients (22 atoms, 588 k-points): 2.5 min on 4 vCPUs (Intel Xeon).", "r²SCAN single point with electric field gradients on a coarser k-mesh as a check (22 atoms, 300 k-points): 2.5 min on 4 vCPUs (Intel Xeon).", "r²SCAN single point (22 atoms, 300 k-points): 24 s on 16 vCPUs (AMD EPYC).", "Together these used 26 vCPU-minutes."]}}